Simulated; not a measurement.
{"step": "AlH2I* → AlHI* + H*", "face": "IrAl(110)", "about": "Part of a network of reactions for the thermal atomic layer deposition of IrAl on itself. The slab was cut from the crystal at rev-vdW-DF2's lattice (a = 3.006 Å), and is 6.5 Å thick, with its lowest 50% of atoms held and Al and Ir outermost. In rev-vdW-DF2 it had the lowest surface energy, by only 1 to 3%, of 8 endings of 5 low-index faces that aren't polar, each in its smallest cell, at chemical potentials midway between those of the film's equilibria with its two neighbouring solids. In rev-vdW-DF2's tests of this slab with Cl, CO and an adatom, a finer k-mesh than the energies' moved an energy of adsorption by up to 0.04 eV (2.2%), a wider cell (where the site was the same) by 0.02 eV (1.0%), and more held layers by 0.08 eV (4.1%), where the percentages are of those energies' mean size.", "method": "Plane-wave PAW DFT in our DFT code. rev-vdW-DF2 made the structures and vibrations, from starts that learned potentials proposed, and r²SCAN+rVV10, optB88-vdW and RPBE are single points on those structures. optB88-vdW is close kin to rev-vdW-DF2, so their agreement shows little, and RPBE has no dispersion, so it binds large fragments too weakly. A star marks what is adsorbed. Each fragment is alone in its cell on a clean face, where a film that grows is crowded and rough. Energies are electronic, with no zero-point energy unless they say so. The slab is Al32Ir32, with its lowest 32 atoms held, in a cell of 1.02 nm² by 25 Å, with a dipole correction. Its k-mesh is 2×2 shifted for structures and 3×3 for energies, which are extrapolated from a Gaussian smearing of 0.2 eV. Each energy had a search for lower electronic states. rev-vdW-DF2's also tested for a magnet, and the other methods have spin only where it found one. Wavenumbers are with the slab held still, so by the reduced mass the stretch of a bond to one of its atoms is too low, by up to about half where that atom is much the lighter. Reactants and products are each at their lowest found, and apart, from runs that aren't among those timed here. Free molecules and solids were relaxed in rev-vdW-DF2 too, in cells and meshes of their own, and each method has one cutoff for them and the slab. Atoms count as bonded within 1.22 times the sum of their covalent radii plus 0.1 Å, and hollows of different stacking aren't told apart.", "search": "The learned potential PET-MAD began 18 scans and 40 guesses with the bonds half made, and refined the lowest, which it also tried at 24 other places. Another learned potential climbed from 32 copies of the lowest tops. DFT tried 1 of the lowest paths, and a lower one may exist. Moves between sites and conformers are taken to be faster than the step. One calculator jumped between all these structures, which is the likely cause of any warning on its trajectory's energy.", "known_errors": ["Against 15 barriers of small molecules on Ru, Rh, Ir and NiAl, derived from measurements (three are those of functionals that match molecular beams, one of them RPBE), the mean absolute error was 0.41 eV (46% of the mean size) in rev-vdW-DF2, 0.50 (55%) in r²SCAN+rVV10, 0.35 (39%) in optB88-vdW and 0.16 (18%) in RPBE. On average rev-vdW-DF2 put the 7 from the gas 0.56 eV (77%) too low, the 5 splittings on the surface 0.29 eV (31%) too low and the 3 recombinations 0.28 eV (22%) too high. In rev-vdW-DF2, 29 differences between them of over 0.2 eV (0.87 on average) were 58% off, and 86% had the right sign. So rev-vdW-DF2 missed our pass mark (0.2 eV and 25%, with differences under 50% off and 85% right in sign). RPBE met it. Trends between faces are barely tested. No measured case had a halogen, a precursor or a large ligand, or was on Mo or a silicide.", "In all 26 whole reactions that were checked against tabulated enthalpies (of metal halides, carbonyls and RuO₄), all four methods put the way from the gaseous precursor to the film too far uphill, by a mean 1.6 to 1.9 eV a molecule (47% to 57% of the mean size). Their spread doesn't show this error, and how it's shared among the steps is unknown.", "A random 162 steps were searched again on PET-MAD alone, about three times as hard and from another seed. In rev-vdW-DF2 its top was over 0.1 eV lower (about 14% of a typical barrier) in 24, and that much higher in 11. Only 10 of the lower ones were converged saddles that lead to the products, and those were at most 0.5 eV lower.", "As a test of the program alone, VASP made r²SCAN+rVV10 single points on the same structures for 1099 steps of smaller fragments without spin. Its barriers differed from our DFT code's by a mean 0.004 eV (0.6% of their mean size), and by at most 0.03."], "outcome": "The top is a saddle that was converged on DFT's forces, with a negative curvature along its mode. DFT relaxations from its two sides gave the structures before and after it. Those could stop at 0.05 eV/Å, so either may be a shelf and no true minimum. The Al–H distance is already 2.17 Å in the minimum before this saddle, as such a bond is stretched in the reactant too.", "top_above_the_reactants_eV": {"rev-vdW-DF2": 0.1, "r²SCAN+rVV10": 0.12, "optB88-vdW": 0.11, "RPBE": 0.1, "range": "0.02 eV, 19% of their mean size (0.02 eV without RPBE)"}, "top_above_the_free_molecule_eV": {"rev-vdW-DF2": -3.59, "r²SCAN+rVV10": -4.16, "optB88-vdW": -3.37, "RPBE": -3.02, "range": "1.14 eV, 32% of their mean size (0.79 eV without RPBE)", "signs": "agree"}, "reaction_energy_eV": {"rev-vdW-DF2": -0.26, "r²SCAN+rVV10": -0.23, "optB88-vdW": -0.27, "RPBE": -0.26, "range": "0.04 eV, 16% of their mean size (0.04 eV without RPBE)", "signs": "agree"}, "rates": {"about": "By transition-state theory, at kT/h over the highest in free energy of the top and the two sides, with no tunnelling, diffusion or count of equivalent paths. Where two fragments meet, a constant is per site, and is to be multiplied by both coverages. The adsorbate's atoms vibrate harmonically on a rigid slab, with imaginary modes and those under 50 cm⁻¹ raised to that, which understates the entropy of what is loosely bound.", "°C": [200, 300, 400], "forward": {"rev-vdW-DF2_zero_point_change_to_the_top_eV": -0.05, "rev-vdW-DF2_prefactor_over_the_top_at_300_°C_per_s": "1.5e+13", "log10_rate_constant_per_s": {"rev-vdW-DF2": [12.6, 12.8, 12.9], "r²SCAN+rVV10": [12.4, 12.6, 12.7], "optB88-vdW": [12.5, 12.7, 12.8], "RPBE": [12.7, 12.8, 12.9], "range": [0.3, 0.2, 0.2], "range_without_RPBE": [0.2, 0.2, 0.2]}}, "backward": {"rev-vdW-DF2_zero_point_change_to_the_top_eV": -0.04, "rev-vdW-DF2_prefactor_over_the_top_at_300_°C_per_s": "4.6e+12", "log10_rate_constant_per_s": {"rev-vdW-DF2": [9.3, 9.9, 10.3], "r²SCAN+rVV10": [9.4, 10.0, 10.4], "optB88-vdW": [9.0, 9.6, 10.1], "RPBE": [9.2, 9.9, 10.3], "range": [0.4, 0.4, 0.3], "range_without_RPBE": [0.4, 0.4, 0.3]}}, "from_the_gas": {"about": "Of an ideal gas that is trapped at every collision, and then either leaves or takes this step, on 15 sites a nm².", "collisions_per_site_and_s_at_10_Pa": [6500.0, 5900.0, 5400.0], "log10_chance_per_collision": {"rev-vdW-DF2": [0.0, 0.0, 0.0], "r²SCAN+rVV10": [0.0, 0.0, 0.0], "optB88-vdW": [0.0, 0.0, 0.0], "RPBE": [0.0, 0.0, 0.0], "range": [0.0, 0.0, 0.0], "range_without_RPBE": [0.0, 0.0, 0.0]}}}, "in_rev-vdW-DF2": {"apart": {"AlH2I*": "Al to 2 Al and 2 Ir; H to 1 Ir (×2)", "AlHI*": "Al to 2 Al and 2 Ir; H to 1 Ir", "H*": "H to 1 Ir"}, "along_the_path": {"before": {"eV_against_the_top_on_the_structures_mesh": -0.1, "parting_Al1–H2_Å": 2.17, "bonded": "Al to 2 Al and 2 Ir; H to 1 Ir (×2)"}, "top": {"eV_against_the_top_on_the_structures_mesh": 0.0, "parting_Al1–H2_Å": 2.75, "bonded": "Al to 2 Al and 2 Ir; H to 1 Ir (×2)"}, "after": {"eV_against_the_top_on_the_structures_mesh": -0.05, "parting_Al1–H2_Å": 3.1, "bonded": "Al to 2 Al and 2 Ir; H to 2 Ir; H to 1 Ir"}}, "at_the_top": {"bonds_to_the_slab_Å": {"Al1–Ir(s)": [2.4, 2.47], "Al1–Al(s)": [2.89, 2.97], "H2–Ir(s)": [1.68], "H3–Ir(s)": [1.64]}, "own_bonds_Å": {"Al1–I4": 2.47}, "bader_charge_e": 0.88, "bader_charges_e": {"Al1": 1.91, "H2": -0.13, "H3": -0.21, "I4": -0.69}, "work_function_eV": {"clean": 5.22, "with_it": 5.04}, "d_band_centre_of_the_bonded_atoms_when_clean_eV": -1.69, "largest_move_of_a_slab_atom_Å": 0.2, "wavenumbers_cm-1": "403i 16 28 109 113 223 241 257 472 602 1714 1935", "structure_Å": "Al1 0.00 0.00 1.82; H2 -1.78 -1.98 1.12; H3 0.94 1.82 1.52; I4 -0.02 0.04 4.29; Al(s) -1.82 1.35 -0.10; Al(s) 1.80 -1.20 -0.09; Ir(s) -0.89 -1.19 -0.07; Ir(s) 0.89 1.34 -0.05"}}, "notes": ["No barrier was sought between the gas and its adsorbed state."], "doubts": ["Some of these results are doubtful; see the notes after them."], "notes_on_the_results": {"doubts": ["AlHI* is 0.65 eV higher in rev-vdW-DF2 in the lowest pose found with no bond past the usual limit."]}, "run_times": ["a search for a fragment's poses with the learned potential PET-MAD (68 atoms): 106 s on 16 vCPUs (AMD EPYC).", "a search for a step's saddles with the learned potential PET-MAD (68 atoms): 276 s on 16 vCPUs (AMD EPYC).", "rev-vdW-DF2 search for a saddle and its ends in our DFT code, with the learned potential PET-MAD choosing the steps, 2 runs (68 atoms): 85 to 149 s each on 16 vCPUs (AMD EPYC).", "rev-vdW-DF2 relaxation of a slab in our DFT code (64 atoms): 18 s on 16 vCPUs (AMD EPYC).", "rev-vdW-DF2 single point on a slab in our DFT code, with a search for lower electronic states, 3 runs (64 to 68 atoms): 13 to 172 s each on 16 vCPUs (AMD EPYC).", "r²SCAN+rVV10 single point on a slab in our DFT code, with a search for lower electronic states, 2 runs (64 to 68 atoms): 79 to 116 s each on 16 vCPUs (AMD EPYC).", "optB88-vdW single point on a slab in our DFT code, with a search for lower electronic states, 2 runs (64 to 68 atoms): 30 to 53 s each on 16 vCPUs (AMD EPYC, Intel Xeon).", "RPBE single point on a slab in our DFT code, with a search for lower electronic states, 2 runs (64 to 68 atoms): 19 to 25 s each on 16 vCPUs (AMD EPYC).", "searches for saddles and their ends with a learned potential, and not DFT (68 atoms): 4 s on one shared H100.", "rev-vdW-DF2 force constants of an adsorbate by finite differences in our DFT code (68 atoms): 640 s on 16 vCPUs (Intel Xeon)."]}